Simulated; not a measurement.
{"formula": "KCeHgCl6", "space_group": "P-31c", "property": "Bader charges", "method": {"name": "r²SCAN+rVV10, with Bader's analysis of the density", "program": "our DFT code", "known_error": "In our tests on over 100 crystals, our DFT code's and VASP's mean charges of an element differed by 0.01 e in the median, and by about 0.3 e at most, in perchlorates, where our DFT code's match a calculation with all the electrons."}, "notes": ["A Bader charge is not an oxidation state: in a salt it's usually smaller, and in an alloy it also counts how the atoms share the space.", "Our own script averages the atoms' charges, and gives any maximum of the density on a bond between two like atoms of a non-metal or metalloid to those atoms.", "The values leave out spin–orbit coupling.", "The remaining notes are on the crystal's structure and ground state.", "r²SCAN leaves the 4f electron of trivalent Ce at the Fermi level, which can make an insulator a metal. A partly filled 4f shell has several states in r²SCAN, and a calculation can end in one that is up to 0.1 eV per atom above the lowest.", "r²SCAN+rVV10 can choose the wrong magnetic order, or give one to a crystal that really has none."], "caution": "The crystal's structure or ground state is in some doubt; see the notes after the results.", "structure": {"cell": {"a": 7.01, "c": 13.153}, "sites": [["K", "2b", 0, 0, 0], ["Ce", "2c", "1/3", "2/3", 0.25], ["Hg", "2d", "2/3", "1/3", 0.25], ["Cl", "12i", 0.009, 0.3716, 0.6307]], "relaxed_in": "r²SCAN+rVV10", "starting_structure": "a calculated one from the Alexandria database"}, "values": {"mean_charges_e": {"K": 0.87, "Ce": 2.09, "Hg": 0.97, "Cl": -0.66}, "mean_basin_volumes_Å3": {"K": 21.7, "Ce": 20.1, "Hg": 19.8, "Cl": 35.2}}, "ground_state": {"method": "r²SCAN+rVV10", "program": "our DFT code", "energy_above_hull_meV_per_atom": 78, "magnetic_order": "antiferromagnetic", "kind_of_order_is_decided_in_this_method": false}, "notes_on_the_results": {"notes": ["The basins leave out 3% of the cell, where the density is under 0.001 electrons per bohr³.", "The remaining notes are on the crystal's structure and ground state.", "The magnetic order is undecided, since the states that were compared may fill their orbitals differently.", "Beside the open 4f shell of trivalent Ce, the gap in r²SCAN+rVV10 usually opens at the 4f levels, and one of this size was typically a third of HSE06's in our tests."]}, "run_times": {"this_property": ["Our DFT code, r²SCAN+rVV10 single point with Bader charges (36 atoms, 40 k-points, spin-polarised): 18 min on 16 vCPUs (Intel Xeon)."]}}